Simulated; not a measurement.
{"material": "amorphous Si₈₁P₁₉ oxide", "nominal_atomic_percent": {"O": 67.69, "P": 6.14, "Si": 26.17}, "how_its_cells_were_made": "The learned potential PET-MAD-S 1.6 cooled 6 melts of about 99 atoms (starting temperature 4400 to 4500 K) at 97 to 99 K/ps, with its pressure corrected to DFT's, to 45% of their starting temperature, and then to 300 K in a few ps. VASP, in r²SCAN+rVV10 without spin, then relaxed each glass's atoms and volume at 0 K. Springs kept the hot anions from pairing. So fast a quench leaves more disorder than a real glass has, and the composition may really crystallise or unmix.", "cell": "Number 2 of 6. One cell's values scatter about the glass's.", "atoms_in_the_cell": {"O": 67, "P": 6, "Si": 26}, "structure": {"method": "A learned potential's quench, last relaxed in r²SCAN+rVV10 by our DFT code.", "cubic_cell_side_angstrom": 11.526, "positions_angstrom": {"O": [[6.18, 10.62, 4.94], [7.34, 9.48, 7.88], [5.01, 11.51, 0.17], [1.35, 4.51, 7.59], [0.24, 7.94, 8.57], [11.49, 10.51, 8.94], [2.88, 8.32, 3.77], [9.83, 0.9, 8.03], [7.31, 5.32, 11.27], [3.07, 7.77, 6.44], [4.87, 8.53, 8.17], [5.28, 8.19, 5.02], [9.88, 5.02, 11.33], [2.02, 1.72, 5.82], [2.14, 10.66, 1.37], [0.31, 11.5, 6.58], [4.7, 5.51, 4.07], [1.13, 9.12, 10.86], [9.24, 7.63, 7.63], [5.97, 10.29, 9.86], [8.36, 7.94, 0.93], [6.16, 3.15, 8.27], [6.05, 3.77, 5.5], [7.38, 7.71, 10.05], [4.02, 9.2, 11.11], [0.67, 4.64, 10.04], [2.59, 6.41, 2.29], [10.94, 3.17, 8.6], [7.91, 8.64, 5.52], [0.7, 6.99, 3.96], [2.73, 1.25, 11.45], [8.53, 10.41, 1.74], [10.16, 1.88, 2.48], [8.29, 3.37, 9.85], [6.28, 9.5, 0.69], [3.03, 5.66, 11.33], [9.91, 7.36, 10.2], [0.87, 1.31, 1.82], [2.38, 9.3, 8.52], [3.43, 1.37, 2.42], [3.58, 3.42, 4.98], [0.78, 5.02, 1.01], [4.57, 1.67, 9.64], [10.88, 2.37, 6.13], [3.64, 10.14, 5.45], [8.5, 3.07, 0.86], [4.95, 2.52, 0.62], [4.42, 1.09, 5.45], [7.36, 5.44, 8.63], [5.26, 3.2, 3.17], [9.55, 0.69, 0.15], [0.58, 3.25, 3.49], [9.09, 9.77, 10.78], [8.63, 3.26, 7.32], [1.19, 8.35, 1.89], [5.26, 11.02, 7.39], [3.74, 2.52, 7.36], [3.05, 3.89, 1.77], [11.05, 2.81, 0.15], [3.01, 6.74, 8.88], [11.07, 10.23, 1.03], [10.64, 5.58, 8.34], [9.71, 10.06, 6.94], [5.24, 6.3, 10.08], [3.9, 4.22, 9.31], [6.97, 8.78, 3.11], [0.17, 0.84, 4.13]], "P": [[5.09, 4.16, 4.47], [1.74, 7.46, 3.07], [3.46, 2.22, 5.89], [0.25, 4.5, 8.53], [5.21, 10.03, 11.21], [0.11, 1.96, 3.01]], "Si": [[4.9, 11.08, 5.81], [2.38, 5.23, 1.22], [4.33, 1.38, 11.18], [9.6, 10.66, 0.54], [2.32, 0.73, 1.41], [6.81, 6.19, 9.98], [6.6, 9.04, 4.65], [10.38, 7.15, 8.66], [1.03, 9.59, 0.87], [3.32, 8.07, 8.02], [10.01, 2.43, 7.49], [3.75, 5.73, 9.9], [3.7, 8.52, 5.15], [4.19, 2.79, 2.05], [10.69, 11.1, 7.66], [5.84, 9.81, 8.32], [8.47, 4.21, 11.24], [9.8, 2.09, 0.89], [8.7, 8.18, 10.87], [11.36, 4.38, 11.43], [0.46, 1.28, 5.67], [4.63, 2.96, 8.66], [7.53, 9.14, 1.67], [7.6, 3.83, 8.45], [8.55, 8.94, 6.97], [0.94, 9.24, 9.26]]}}, "density": {"method": "The volume that VASP's r²SCAN+rVV10 gave after the learned potential's quench.", "known_error": "It was 4% from the measured density (root mean square) in 45 oxide glasses and dense films.", "g_per_cm3": 2.16}, "thermal_conductivity": {"method": "Calculated by the harmonic theory of Allen and Feldman, in r²SCAN+rVV10 without spin, by our plane-wave PAW DFT code. That relaxed the cell's atoms again at its volume, to 0.003 eV/Å, and found its force constants by perturbation theory, at 500 eV and Γ. They were interpolated to 4×4×4 wavevectors, with the long-ranged forces of the Born charges. A mode's diffusivity sums its couplings to the others by the heat flux, and we gave that sum's delta function a Gaussian's standard deviation of 1.5 meV, which is four spacings of the lower half of the modes. The modes have Bose–Einstein statistics, and the structure is frozen at every temperature. Anharmonicity, the long free paths of sound waves, any electrons' heat and a film's interfaces are left out.", "known_error": "It usually reads low, and it failed its check on films. For about 55 bulk oxide glasses at room temperature, it gave a median 0.8 of the measured value, and 0.65 to 1.1 for eight in ten. About a quarter of those were measured as diffusivities, which we multiplied by our own heat capacities. For 19 oxide and nitride films the median was 0.8 too, but that range was 0.5 to 1.6, and it predicted the changes between one laboratory's films no better than assuming none. In–Zn and In–Ga–Zn oxides read 0.45 to 0.75, and no oxide of Hf or Zr could be checked. Other temperatures are nearly unchecked, and the cold values can be much lower still, as Si₃N₄'s was at 100 K.", "at_300_k_w_per_m_k": 0.801, "along_x_y_and_z_at_300_k_w_per_m_k": [0.797, 0.779, 0.827], "by_temperature_w_per_m_k": {"100 K": 0.41, "150 K": 0.559, "200 K": 0.664, "250 K": 0.742, "300 K": 0.801, "400 K": 0.884, "500 K": 0.936, "600 K": 0.97}}, "dielectric_response": {"method": "Perturbation theory in r²SCAN+rVV10 by our DFT code, on a shifted 2×2×2 mesh, with the ions' part from the harmonic modes at Γ. One soft mode can dominate that part in a cell.", "known_error": "These weren't themselves checked against measurements. In 356 oxide cells both constants were a median 2% above those of a method in VASP, whose static constant erred by about 25% against measured oxides. That one was 1.6 to 1.8 times too high for five of nine films with much La or Zr, and only 0.4 to 0.6 of the four highest measured constants, those of Nb₂O₅, SrTa₂O₆, LaLuO₃ and a bismuth borate.", "electronic_dielectric_constant": 2.1, "static_dielectric_constant": 3.76, "mean_born_charges_e": {"O": -1.55, "P": 3.39, "Si": 3.21}}, "run_times": ["r²SCAN+rVV10 relaxation, perturbation theory with a field and Allen–Feldman sums in our DFT code (99 atoms): 455 s on 16 vCPUs (AMD EPYC)."]}